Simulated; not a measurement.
{"material": "amorphous SiO₂/largely crystalline HfO₂ with an oxide layer of 50% Ce and 50% Gd", "family": "dipole layers between amorphous silica and largely crystalline hafnia", "design": {"dopant": "Ce", "codopant": "Gd", "share": 50}, "added_cations_1e14_per_cm2": {"Ce": 3.63, "Gd": 3.63}, "method": "Learned potentials made this structure. NEP89 quenched the two films, and PET-MAD relaxed them, and then, with every mass set to 25 u, melted the middle of the stack at 5000 K, held it at 3200 K for 4.5 ps, cooled it to 1400 K in 9 ps and then to 100 K, and relaxed it. r²SCAN in VASP at 420 eV (PAW, Γ point, dipole correction) then relaxed it for up to 12 steps, towards 0.12 eV/Å. Atoms tagged 0 stayed where the potentials put them, and those tagged 2 moved as one body. A threshold shift is the vacuum step of a blank, which is the same stack with a layer of HfO₂, less this stack's. The learned potential is poor for open 4f shells, so it melted Y in place of Gd, and only the DFT relaxation tells the two apart. There Gd is trivalent, with its 4f electrons held in the core, so their levels are left out of the gap. Our DFT code has no PAW file of Eu, Gd or Yb with 4f in the core, so VASP calculated these cells. The undoped ones are our DFT code's.", "check_against_measurements": "This method missed its check: for six elements, differences between mean shifts were 0.32 V off, where 0.25 was allowed and predicting no change gives 0.44. That supports a large change's direction, and not its size. The other quantities are unchecked. No measured shift was compared for Ce. Measured with Gd alone, in other stacks: about −0.35 V from a cap of unknown dose, though +0.11 V without the gate's silicon overlayer (Caraveo-Frescas et al., Applied Physics Letters, 2012).", "limits": "There is no silicon channel, gate metal or fixed charge, and the layer was put at the interface by hand. The potentials have no explicit long-range electrostatics. PET-MAD's energies favour large dipoles more than r²SCAN's do, so it probably exaggerates differences between layers. The slab's free faces can set its gap. The melt's height is fixed by an assumed volume for each oxide, which the added thickness mostly repeats.", "note": "This is one small glass. Its step scatters from glass to glass by 0.6 to 1.2 V, depending on the layer, so only the mean of many is a prediction. A state's shares are of its weight inside VASP's PAW spheres, and another division would give other shares.", "zero_of_the_shifts": "The blank only adds HfO₂ to HfO₂, which should shift nothing, yet its vacuum step lies 0.26 ± 0.05 V from that of the stack with no layer, for an unknown cause. So the zero of these shifts is unsure by about that much, and those from the blank were mostly more negative than the measured ones.", "threshold_shift_of_all_cells_V": {"mean": -0.372, "standard_error": 0.061, "cells": 125, "mean_from_the_stack_with_no_layer": -0.116}, "r2SCAN": {"vacuum_step_hafnia_less_silica_eV": -0.859, "slab_gap_eV": 1.147, "highest_filled_state_shares": {"Si": 0.0, "O": 0.94, "Hf": 0.05, "Gd": 0.0, "Ce": 0.0}, "lowest_empty_state_shares": {"Si": 0.0, "O": 0.01, "Hf": 0.0, "Gd": 0.0, "Ce": 0.98}, "threshold_shift_V": -1.073, "largest_force_left_eV_per_angstrom": 0.094, "dopants": {"Ce": {"effective_coordination_number": 5.97, "oxygen_bond_angstrom": 2.293, "share_of_its_oxygens_on_Si": 0.14, "share_of_its_oxygens_on_Hf": 0.77}, "Gd": {"effective_coordination_number": 4.85, "oxygen_bond_angstrom": 2.259, "share_of_its_oxygens_on_Si": 0.24, "share_of_its_oxygens_on_Hf": 0.65}}, "Si_O_Si_bridges": 45, "oxygens_on_one_Si": 6, "O_O_bonds": 0}, "structure_from_the_learned_potentials": {"cell_angstrom": [10.5, 10.5, 29.0], "elements": "Si O O O O Si Si O O O Si O Si O O Si Si O Si Si O O O O O O O Si O O Si O O O O O O O Si O Si Si O O Si O Si O O O O Si O O O O Si O O O Si O O Si O O Si O O Si Si Si O Hf Hf O O O O O O O O Hf O Hf O O O O O Hf O Hf O Hf O O O O O Hf Hf O O Hf Hf O O O O O Hf Hf O O O O Hf Hf O O O O Hf Hf O O O O Hf Hf O O Hf Hf O Hf Hf O O O Hf O O Gd Gd O O O O Ce O O Gd Ce O O O Gd Ce O Ce O O O", "tags": "0000010110110111001010101011001011000011011001010110110111100001101001002212221211111122212121211221211122121112221111221221121112222221122122111111111111111111111111", "positions_angstrom": [[2.89, 8.423, 5.588], [7.888, 6.806, 5.936], [8.286, 2.009, 6.914], [9.665, 8.575, 5.44], [4.387, 8.602, 5.012], [9.551, 0.405, 12.212], [6.776, 9.222, 8.469], [4.256, 3.516, 9.548], [1.381, 5.173, 12.836], [8.072, 8.752, 7.605], [1.906, 1.307, 11.891], [0.186, 6.176, 10.32], [1.938, 3.24, 6.655], [7.636, 0.025, 9.093], [8.05, 1.174, 12.265], [9.177, 5.997, 9.741], [1.843, 8.073, 8.129], [3.144, 2.26, 6.175], [7.252, 5.017, 11.77], [1.388, 6.0, 6.13], [6.04, 1.788, 10.309], [4.971, 0.527, 5.422], [2.504, 6.243, 19.43], [1.742, 9.541, 5.23], [8.559, 4.919, 10.795], [8.966, 5.626, 8.124], [6.107, 3.427, 15.043], [7.398, 2.157, 11.14], [0.643, 9.047, 7.588], [0.4, 2.81, 6.35], [9.071, 0.803, 9.436], [2.182, 4.626, 5.892], [4.148, 8.692, 11.743], [5.343, 0.4, 16.274], [7.006, 9.18, 5.177], [5.868, 2.868, 5.867], [1.496, 6.551, 7.661], [10.315, 5.756, 5.832], [2.633, 8.736, 11.159], [6.052, 8.295, 9.54], [8.16, 8.385, 6.011], [5.359, 8.64, 12.851], [0.501, 7.16, 14.824], [10.125, 0.452, 5.96], [8.85, 5.644, 6.501], [2.093, 2.276, 10.578], [0.329, 9.528, 6.05], [2.324, 8.38, 9.619], [4.987, 1.571, 7.926], [9.736, 10.453, 10.638], [1.954, 7.397, 11.872], [9.874, 1.693, 6.932], [8.565, 2.254, 10.014], [6.736, 8.406, 12.03], [2.157, 7.042, 5.152], [6.247, 6.025, 10.937], [6.861, 7.51, 10.692], [2.393, 4.968, 10.45], [8.377, 7.375, 10.119], [5.635, 9.435, 7.342], [4.702, 1.822, 6.334], [6.578, 3.609, 8.228], [3.113, 8.473, 7.205], [1.402, 5.86, 11.378], [0.358, 1.42, 12.453], [1.97, 3.516, 8.24], [2.647, 3.547, 9.717], [10.328, 1.296, 8.416], [8.047, 4.34, 6.036], [5.494, 2.638, 9.031], [7.188, 3.207, 6.758], [5.518, 9.542, 5.729], [3.354, 2.162, 22.16], [10.353, 0.691, 23.553], [3.541, 6.572, 17.72], [6.849, 2.161, 22.164], [5.098, 4.649, 23.93], [5.104, 7.09, 23.981], [5.152, 8.575, 20.4], [5.105, 9.898, 23.926], [0.163, 5.396, 18.678], [5.333, 6.728, 16.42], [7.623, 6.024, 19.008], [3.565, 9.634, 19.776], [2.659, 0.304, 18.242], [10.222, 3.597, 19.471], [10.35, 4.689, 21.973], [10.348, 7.413, 22.168], [10.359, 9.94, 21.969], [8.144, 0.644, 19.48], [1.606, 9.895, 23.924], [5.438, 8.925, 15.869], [3.351, 4.69, 21.974], [3.306, 4.478, 19.891], [10.351, 2.164, 22.167], [5.918, 5.502, 14.694], [3.106, 3.439, 18.181], [3.352, 7.41, 22.17], [8.599, 4.649, 23.928], [6.457, 3.167, 18.084], [6.856, 7.408, 22.162], [1.916, 9.38, 17.01], [6.647, 4.445, 19.688], [0.582, 3.594, 15.492], [1.606, 1.837, 23.976], [3.354, 0.691, 23.551], [7.594, 3.269, 16.485], [8.598, 7.093, 23.988], [1.491, 7.48, 17.473], [0.584, 10.246, 15.83], [8.447, 3.511, 20.322], [3.358, 9.935, 21.969], [6.852, 5.943, 23.557], [8.6, 3.279, 22.455], [3.236, 8.691, 15.511], [4.893, 5.518, 18.889], [9.349, 7.312, 17.077], [0.099, 9.491, 18.36], [6.85, 0.693, 23.556], [8.601, 8.529, 22.452], [5.111, 0.448, 19.393], [1.599, 4.645, 23.929], [8.606, 9.902, 23.921], [5.073, 7.453, 13.928], [6.791, 9.706, 19.692], [1.601, 8.526, 22.452], [8.722, 8.729, 20.283], [1.681, 8.808, 20.338], [0.119, 1.702, 18.908], [5.099, 1.842, 23.983], [5.101, 3.281, 22.455], [5.104, 8.527, 22.454], [1.595, 7.088, 23.982], [6.852, 9.939, 21.972], [10.347, 5.941, 23.558], [7.391, 6.984, 17.309], [1.559, 3.503, 20.386], [1.602, 3.279, 22.453], [3.349, 5.941, 23.56], [9.382, 3.619, 17.519], [8.6, 1.842, 23.982], [6.853, 4.686, 21.974], [9.93, 0.044, 19.874], [4.064, 5.051, 14.036], [2.487, 5.644, 16.062], [2.392, 3.607, 14.325], [10.441, 1.765, 16.606], [9.531, 9.71, 13.231], [3.498, 2.264, 15.682], [6.846, 3.461, 11.931], [7.302, 5.614, 13.252], [0.089, 5.534, 16.381], [6.598, 8.782, 17.913], [8.472, 1.631, 15.89], [5.005, 1.546, 14.375], [2.614, 6.928, 14.271], [7.309, 8.315, 15.467], [7.639, 5.318, 16.041], [2.971, 1.823, 13.008], [9.476, 8.815, 15.13], [0.228, 7.412, 19.304], [5.414, 9.916, 13.839], [4.335, 1.877, 17.745], [2.101, 10.214, 11.51], [5.015, 3.411, 20.392], [3.807, 8.524, 18.041]]}, "structure_after_r2SCAN": {"cell_angstrom": [10.5, 10.5, 29.0], "elements": "Si O O O O Si Si O O O Si O Si O O Si Si O Si Si O O O O O O O Si O O Si O O O O O O O Si O Si Si O O Si O Si O O O O Si O O O O Si O O O Si O O Si O O Si O O Si Si Si O Hf Hf O O O O O O O O Hf O Hf O O O O O Hf O Hf O Hf O O O O O Hf Hf O O Hf Hf O O O O O Hf Hf O O O O Hf Hf O O O O Hf Hf O O O O Hf Hf O O Hf Hf O Hf Hf O O O Hf O O Gd Gd O O O O Ce O O Gd Ce O O O Gd Ce O Ce O O O", "tags": "0000010110110111001010101011001011000011011001010110110111100001101001002212221211111122212121211221211122121112221111221221121112222221122122111111111111111111111111", "positions_angstrom": [[2.89, 8.423, 5.588], [7.888, 6.806, 5.936], [8.286, 2.009, 6.914], [9.665, 8.575, 5.44], [4.387, 8.602, 5.012], [9.485, 0.324, 12.172], [6.776, 9.222, 8.469], [4.232, 3.485, 9.575], [1.148, 5.176, 12.793], [8.072, 8.752, 7.605], [1.808, 1.261, 11.86], [0.153, 6.192, 10.256], [1.938, 3.24, 6.655], [7.62, 0.043, 9.067], [8.004, 1.107, 12.234], [9.127, 6.003, 9.74], [1.843, 8.073, 8.129], [3.144, 2.26, 6.175], [7.184, 5.005, 11.772], [1.388, 6.0, 6.13], [6.036, 1.777, 10.296], [4.971, 0.527, 5.422], [1.963, 6.168, 19.316], [1.742, 9.541, 5.23], [8.535, 4.95, 10.843], [8.966, 5.626, 8.124], [5.768, 3.429, 14.934], [7.388, 2.134, 11.136], [0.643, 9.047, 7.588], [0.4, 2.81, 6.35], [9.061, 0.801, 9.418], [2.182, 4.626, 5.892], [4.106, 8.707, 11.626], [4.896, 0.323, 16.282], [7.006, 9.18, 5.177], [5.868, 2.868, 5.867], [1.496, 6.551, 7.661], [10.315, 5.756, 5.832], [2.572, 8.712, 11.145], [6.037, 8.318, 9.548], [8.16, 8.385, 6.011], [5.202, 8.572, 12.832], [0.084, 6.992, 14.763], [10.125, 0.452, 5.96], [8.85, 5.644, 6.501], [2.029, 2.226, 10.552], [0.329, 9.528, 6.05], [2.285, 8.364, 9.616], [4.987, 1.571, 7.926], [9.716, 10.414, 10.596], [1.912, 7.357, 11.849], [9.874, 1.693, 6.932], [8.57, 2.248, 10.024], [6.628, 8.327, 12.084], [2.157, 7.042, 5.152], [6.204, 5.988, 10.874], [6.802, 7.493, 10.701], [2.337, 4.913, 10.482], [8.326, 7.376, 10.137], [5.635, 9.435, 7.342], [4.702, 1.822, 6.334], [6.578, 3.609, 8.228], [3.113, 8.473, 7.205], [1.318, 5.838, 11.336], [0.268, 1.366, 12.446], [1.97, 3.516, 8.24], [2.619, 3.508, 9.725], [10.328, 1.296, 8.416], [8.047, 4.34, 6.036], [5.487, 2.639, 9.032], [7.188, 3.207, 6.758], [5.518, 9.542, 5.729], [2.718, 2.095, 22.06], [9.717, 0.625, 23.453], [3.053, 6.514, 17.67], [6.213, 2.095, 22.064], [4.462, 4.582, 23.83], [4.468, 7.024, 23.88], [4.534, 8.506, 20.315], [4.469, 9.832, 23.826], [-0.375, 5.348, 18.65], [4.874, 6.676, 16.365], [7.045, 5.947, 18.967], [2.972, 9.591, 19.72], [2.118, 0.258, 18.162], [9.62, 3.564, 19.444], [9.714, 4.623, 21.873], [9.712, 7.346, 22.067], [9.722, 9.874, 21.868], [7.517, 0.57, 19.388], [0.97, 9.829, 23.824], [5.039, 8.881, 15.876], [2.715, 4.624, 21.874], [2.688, 4.393, 19.799], [9.715, 2.098, 22.066], [5.593, 5.501, 14.635], [2.475, 3.312, 18.131], [2.716, 7.344, 22.07], [7.963, 4.582, 23.828], [5.934, 3.128, 17.988], [6.22, 7.342, 22.061], [1.466, 9.303, 16.939], [6.043, 4.376, 19.628], [0.158, 3.496, 15.465], [0.97, 1.771, 23.876], [2.718, 0.625, 23.451], [7.146, 3.238, 16.454], [7.961, 7.027, 23.888], [0.972, 7.425, 17.362], [0.159, 10.155, 15.742], [7.827, 3.442, 20.238], [2.722, 9.869, 21.869], [6.216, 5.876, 23.457], [7.964, 3.212, 22.355], [2.851, 8.614, 15.473], [4.325, 5.401, 18.8], [8.875, 7.215, 17.076], [-0.466, 9.487, 18.264], [6.214, 0.627, 23.455], [7.965, 8.462, 22.352], [4.534, 0.373, 19.381], [0.963, 4.579, 23.828], [7.969, 9.835, 23.82], [4.755, 7.356, 13.811], [6.191, 9.631, 19.643], [0.965, 8.46, 22.352], [8.101, 8.666, 20.182], [1.07, 8.745, 20.242], [-0.5, 1.659, 18.925], [4.463, 1.776, 23.883], [4.464, 3.214, 22.355], [4.468, 8.46, 22.354], [0.959, 7.021, 23.882], [6.216, 9.872, 21.872], [9.711, 5.875, 23.458], [6.914, 6.918, 17.282], [0.947, 3.458, 20.315], [0.966, 3.213, 22.353], [2.712, 5.874, 23.46], [8.909, 3.579, 17.461], [7.963, 1.775, 23.882], [6.217, 4.62, 21.873], [9.302, -0.009, 19.797], [3.694, 5.047, 14.067], [2.043, 5.538, 16.042], [2.034, 3.528, 14.348], [9.988, 1.657, 16.613], [9.435, 9.581, 13.133], [3.177, 2.235, 15.672], [6.845, 3.437, 11.923], [7.066, 5.594, 13.259], [-0.326, 5.442, 16.358], [6.047, 8.7, 17.844], [7.993, 1.584, 15.87], [4.73, 1.489, 14.363], [2.283, 6.832, 14.248], [6.887, 8.208, 15.439], [7.19, 5.288, 16.024], [2.84, 1.794, 12.993], [9.083, 8.676, 15.027], [-0.361, 7.393, 19.193], [5.182, 9.828, 13.846], [3.858, 1.834, 17.754], [2.009, 10.168, 11.522], [4.398, 3.32, 20.28], [3.238, 8.465, 18.021]]}, "run_times": ["melt and quench of 2 cells with the learned potential PET-MAD, 64 runs (166 atoms): 2,301 to 6,951 s each on 4 vCPUs (AMD EPYC, Intel Xeon).", "r²SCAN relaxation in VASP, 128 runs (166 atoms): 1,410 to 22,341 s each on 16 vCPUs (AMD EPYC, Intel Xeon).", "HSE06 single point in VASP, 4 runs (166 atoms): 1,555 to 2,785 s each on 16 vCPUs (AMD EPYC, Intel Xeon)."]}